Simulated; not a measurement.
{"formula": "Gd4Mo4O11", "space_group": "Pbam", "property": "surface energy and band edges", "of": {"face": "(1 1 0)", "terminations": ["2 Mo, with Mo2O2 at 0.22 Å beneath it as cut", "2 Mo, with Mo2O2 at 0.22 Å beneath it as cut"]}, "method": {"name": "r²SCAN+U (U = 2.7 eV on Mo) on a slab", "program": "dft", "known_error": "Magnets with a gap are untested, and on ten faces of other crystals ionisation energies were on average 0.8 eV too low in r²SCAN and 0.4 eV off in HSE06, and up to 1.7 and 1.1 too low. No slab in those tests had a U."}, "notes": ["Those differ slightly, which adds to the error of any difference between the runs, and can by itself fail a check.", "The slab was started in the crystal's magnetic order, and no other was tried at the face.", "The band edges are the crystal's own, and leave out the face's states in the gap, which either side may hold.", "The moments are sizes, for each element's outermost atoms, however deep those lie. Each is within a sphere whose radius is about 0.4 of its atom's shortest bond, so a change in that bond at the face changes the value by that alone.", "The slab's two sides end in the same planes, but their atoms may lie differently, so its energy and stress are their means, and any pair of numbers has one for each.", "The slab is bare and stoichiometric. A learned potential (PET-OMat, with Tb for Gd) chose its cut and starting positions, from which r²SCAN+U relaxed it, with its middle held. A reconstruction may have been missed.", "The remaining notes are on the crystal's structure and ground state.", "The gap in r²SCAN+U may be too narrow, but a U on Mo or W can also open a gap in a crystal that is really a metal.", "r²SCAN+U can choose the wrong magnetic order, or give one to a crystal that really has none."], "caution": "Some of these results are doubtful; see the notes after them.", "structure": {"cell": {"a": 10.895, "b": 16.175, "c": 5.854}, "sites": [["Gd", "4g", 0.0821, 0.0975, 0], ["Gd", "4g", 0.179, 0.7755, 0], ["Gd", "4h", 0.1026, 0.2365, 0.5], ["Gd", "4h", 0.1134, 0.9209, 0.5], ["Mo", "4g", 0.0988, 0.4278, 0], ["Mo", "4h", 0.0938, 0.4335, 0.5], ["Mo", "8i", 0.1363, 0.5877, 0.2513], ["O", "4e", 0, 0, 0.2533], ["O", "4g", 0.0463, 0.6578, 0], ["O", "4g", 0.2334, 0.5203, 0], ["O", "4h", 0.0415, 0.6559, 0.5], ["O", "4h", 0.2339, 0.521, 0.5], ["O", "8i", 0.0343, 0.8267, 0.2514], ["O", "8i", 0.1928, 0.3609, 0.259], ["O", "8i", 0.2292, 0.174, 0.2383]], "relaxed_in": "r²SCAN+U (U = 2.7 eV on Mo)", "starting_structure": "a measured one from the Crystallography Open Database", "slab": {"atoms": 228, "thickness_A": 27.1, "surface_cell": {"a": 5.85, "b": 19.5, "gamma": 90.0}}}, "values": {"mean_surface_energy_J_per_m2": 1.59, "ionisation_energy_eV": [4.61, 4.47], "electron_affinity_eV": [3.12, 2.99], "filled_surface_states_above_valence_top_eV": 0.59, "empty_surface_states_below_conduction_bottom_eV": 0.3, "mean_tensile_surface_stress_averaged_over_directions_N_per_m": 0.4, "outer_atoms_move_out_from_slab_middle_A": [{"Mo": -0.36}, {"Mo": {"least": -0.35, "greatest": 0.18}}], "moment_within_spheres_of_topmost_atoms_μB": [{"Mo": 1.86, "Gd": 6.82}, {"Mo": 1.48, "Gd": 6.81}], "their_moment_within_spheres_in_the_crystal_μB": [{"Mo": 1.42, "Gd": 6.86}, {"Mo": 1.42, "Gd": 6.86}]}, "ground_state": {"method": "r²SCAN+U", "program": "dft", "energy_above_hull_meV_per_atom": 112, "magnetic_order": "antiferromagnetic"}, "notes_on_the_results": {"notes": ["Relaxing forms new Mo–O bonds of 1.95 Å in place of severed ones.", "It moves O atoms by up to 2.7 Å, so the values are of a face that has rearranged, and may no longer end as it was cut.", "The final run leaves forces of up to 1.58 eV/Å, so the slab isn't fully relaxed.", "A thinner slab gives 1.6 J/m² at the end of its relaxation, but 1.62 in its final run, which may be in another state of its spins or orbitals.", "A calculation of the band edges in HSE06 failed.", "The cut breaks 15.8 Mo–Mo (2.92 to 2.97 Å), 10.5 Mo–O (2.06 to 2.12 Å) and 7.0 Gd–O (2.37 to 2.65 Å) bonds per nm², for the two new faces together.", "In the slab's middle, the orbitals that have a U started from the crystal's own filling. Near its faces they went on from a thinner slab's, which had started from that too. The free atoms were slightly shaken. Some or all of the outer Mo ions ended in another filling than the crystal's. The outer ions' other fillings weren't searched, and one may lie lower.", "The remaining notes are on the crystal's structure and ground state.", "The lowest calculated mixture of competing phases rests on the fitted energy of Mo, with which that metal's compounds are usually off by 0.1 eV for each of its atoms, and seldom by over 0.3. Alloys and other metal-rich compounds of Mo are left out in r²SCAN+U, and one of them might lower the mixture.", "In its magnetic order, a distortion shifts atoms by up to 0.04 Å, which is averaged out in the structure that is given.", "A U works against bonds between atoms of Mo or W, and favours moments in their place. In this crystal, atoms of Mo or W have moments, and their polyhedra share edges or faces. Not all such neighbours really bond. But if these do, their moments, their couplings and the gap may be false, and a form with shorter bonds may be more stable. An oxide may also seem much more stable than it is: of 36 with such moments, the U lowered the energy above the hull in 28, and by over 100 meV per atom in 11."]}, "run_times": {"this_property": ["The learned potential PET-OMat, first guess at the structure, which DFT may not use (76 atoms): 20 s on 4 vCPUs (AMD EPYC).", "The learned potential PET-OMat, screening and relaxations of candidate slabs, 5 runs: from 8 s (at most 96 atoms) to 10 min (at most 195 atoms, 6 faces) on 16 vCPUs, summing to 20 min.", "r²SCAN+U relaxation in a fixed cell, 8 runs (spin-polarised): from 3.2 min (76 atoms, 16 k-points, 7 steps) to 46 min (152 atoms, 3 k-points, cell with vacuum, 22 steps) on 16 vCPUs, summing to 96 min.", "r²SCAN+U relaxation in a fixed cell, 2 runs (spin-polarised, cell with vacuum): 20 min (152 atoms, 12 k-points, 8 steps) and 65 min (228 atoms, 8 k-points, 11 steps) on 32 vCPUs (Intel Xeon).", "r²SCAN+U single point, 12 runs (spin-polarised): from 37 s (76 atoms, 6 k-points, cell with vacuum) to 18 min (152 atoms, 15 k-points, cell with vacuum) on 16 vCPUs, summing to 75 min.", "r²SCAN+U single point (228 atoms, 10 k-points, spin-polarised, cell with vacuum): 17 min on 32 vCPUs (AMD EPYC).", "r²SCAN+U single point with band energies, 3 runs (spin-polarised): from 61 s (76 atoms, 6 k-points, bands at 1 k-point) to 18 min (152 atoms, 15 k-points, bands at 22 k-points, cell with vacuum) on 16 vCPUs, summing to 20 min.", "r²SCAN+U single point with band energies (228 atoms, 10 k-points, bands at 14 k-points, spin-polarised, cell with vacuum): 47 min on 32 vCPUs (Intel Xeon).", "HSE06 single point with band energies (76 atoms, 6 k-points, bands at 2 k-points, spin-polarised): 5.6 min on 32 vCPUs (AMD EPYC).", "PBEsol+U single point, 2 runs (76 atoms, 4 k-points, spin-polarised): 28 to 33 s each on 16 vCPUs (AMD EPYC).", "PBEsol+U search for the lowest filling of the orbitals (76 atoms, 4 k-points, spin-polarised, light settings): 7.3 min on 16 vCPUs (AMD EPYC).", "HSE06 single point with band energies (76 atoms, 6 k-points, bands at 2 k-points, spin-polarised): 57 min on 32 vCPUs (AMD EPYC).", "HSE06 single point (76 atoms, 6 k-points, spin-polarised, cell with vacuum): 14 h on 32 vCPUs (Intel Xeon).", "HSE06 single point, with its SCF unconverged, 2 runs (152 atoms, 3 k-points, spin-polarised, cell with vacuum): 3.7 to 5.6 h each on 32 vCPUs (Intel Xeon).", "Together these used 927 vCPU-hours.", "These runs were for 3 cuts of its faces together."]}}